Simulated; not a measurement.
{"formula": "FeIr3", "space_group": "P4/mmm", "property": "orbital make-up of the electronic states", "method": {"name": "r²SCAN, with Löwdin's projections of the states", "program": "our DFT code", "known_error": "In our tests on 61 crystals, our DFT code and VASP agreed within 0.05 eV on a centre and 1 point on a share nine times in ten, but another choice of orbitals often changes a share by 10 to 60% of itself, and typically moves a centre by 0.1 eV, or by 0.3 for an early metal's d and 0.7 for a metal's p."}, "notes": ["Our DFT code projects the states on free atoms' orbitals, made orthogonal by Löwdin's method, and our own script averages over energy, so counts and shares are approximate.", "A shell's centre is the mean energy of the middle 80% of its filled states, over all its element's atoms, and its marks are the means around their 10% and 90% points. Its count includes its share of the bonds, so a formally empty shell has one too.", "Energies are from the Fermi level, and states are counted down to −12 eV. A shell may have gaps between its marks, so its centre is a mean and needn't be a level. Weight in a distant band can pull a mark far out, and the centre too.", "Densities of states are of both spins, and are converged to about 5%, except beside narrow peaks and in dips. Those at the Fermi level are averaged over about 0.1 eV, so beside a steep edge they take in its tail.", "The rest of the states lies in shells that aren't named, such as most elements' outer s, or in no orbital, as between the atoms. Most metals' empty p shells aren't projected on, so their neighbours' counts and shares take in part of that weight.", "These states are calculated without spin–orbit coupling, which would split Ir 5d.", "The remaining notes are on the crystal's structure and ground state.", "r²SCAN puts the magnetic metals Cr, Fe and Co too low in energy beside many of their compounds, so one that has been made can seem unstable, most of all where that element is among its competing phases.", "r²SCAN can give a metal moments that are too large, or that the real one lacks, and can choose the wrong order."], "caution": "The crystal's structure or ground state is in some doubt; see the notes after the results.", "structure": {"cell": {"a": 2.722, "c": 7.407}, "sites": [["Fe", "1a", 0, 0, 0], ["Ir", "1b", 0, 0, 0.5], ["Ir", "2h", 0.5, 0.5, 0.2412]], "relaxed_in": "r²SCAN", "starting_structure": "a calculated one from the Alexandria database"}, "values": {"filled_shells": {"Fe 3d": {"electrons_per_atom": 6.5, "centre_eV": -3.51, "lower_mark_eV": -5.6, "upper_mark_eV": -1.0}, "Ir 5d": {"electrons_per_atom": 7.9, "centre_eV": -3.76, "lower_mark_eV": -6.7, "upper_mark_eV": -0.9}}, "states_at_the_fermi_level_per_eV_per_atom": 0.73, "mean_states_per_eV_per_atom_in_ranges_from_the_fermi_level": {"−1.5 to 0 eV": 0.9, "−0.3 to 0 eV": 0.8, "0 to 0.3 eV": 0.75, "0 to 1.5 eV": 1.08}, "shares_at_the_fermi_level_percent": {"Ir 5d": 73, "Fe 3d": 19, "the rest": 8}, "states_at_the_fermi_level_per_eV_per_atom_of_its_element": {"Fe 3d": 0.55, "Ir 5d": 0.71}}, "ground_state": {"method": "r²SCAN", "program": "our DFT code", "energy_above_hull_meV_per_atom": 51, "magnetic_order": "antiferromagnetic"}, "notes_on_the_results": {"notes": ["Within 1.5 eV of the Fermi level the density of states, per eV and atom and averaged over about 0.1 eV, is highest (1.80) at +1.30 eV. Within 1.5 eV of the Fermi level it is lowest (0.70) at +0.40 eV.", "The remaining notes are on the crystal's structure and ground state.", "Another structure of this formula, one from the Materials Project in space group I4/mmm, lies 35 meV per atom below the crystal.", "Another structure of this formula, one from the Materials Project in space group Pm-3m, lies 20 meV per atom below the crystal."]}, "run_times": {"this_property": ["Our DFT code, r²SCAN single point with density of states (8 atoms, 405 k-points, 2,601-point k-mesh for the density of states, spin-polarised): 13 s on 16 vCPUs (Intel Xeon)."]}}